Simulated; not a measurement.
{"formula": "LiIn", "space_group": "Fd-3m", "property": "the elastic constants, and the bulk, shear and Young's moduli", "method": {"name": "small strains, starting from the crystal as relaxed in BLYP", "program": "our DFT code", "run_in": "BLYP", "as_run": ["Our DFT code strained the relaxed crystal, in BLYP."], "by_quantity": ["elastic constant C₁₁, elastic constant C₁₂, elastic constant C₁₃, elastic constant C₃₃, elastic constant C₄₄, elastic constant C₆₆: BLYP; from a calculation that gave no moduli"], "in_general": "The cell is strained slightly along each independent direction, its atoms are relaxed, and the elastic constants are read from the stresses, in the ground state's own method and magnetic order. The moduli are Hill's means for a dense polycrystal at 0 K. They say how a perfect crystal gives at first, and nothing of when it yields or breaks. Our DFT code, VASP or ABINIT gives the forces and stresses, and our own scripts fit the constants to them. Outside our DFT code they also relax the atoms, and they correct VASP's stress for its cutoff."}, "notes": ["Our DFT code strained the relaxed crystal, in BLYP."], "caution": "Some of these results are doubtful; see the notes after them.", "values": {"bulk_modulus_in_GPa": null, "shear_modulus_in_GPa": null, "Young's_modulus_in_GPa": null}, "structure": {"origin_choice": 2, "cell": {"a": 7.042}, "sites": [["Li", "8a", 0.125, 0.125, 0.125], ["In", "8b", 0.375, 0.375, 0.375]], "relaxed_in": "BLYP", "starting_structure": "a measured one from the Crystallography Open Database"}, "notes_on_the_results": {"notes": ["Elastic constants in GPa (atoms relaxed under strains of about 2%): C₁₁ = 24.3, C₁₂ = 27.4, C₄₄ = 15.0.", "The crystal is mechanically unstable, and has no moduli: a strain in the proportions ε₁ = ε₂ = −0.5, ε₃ = 1 lowers its energy. That strain's stiffness is so near zero that a small error could reverse this."], "on_the_method": {"caveats": ["The crystal is mechanically unstable, and has no moduli: a strain in the proportions ε₁ = ε₂ = −0.5, ε₃ = 1 lowers its energy. That strain's stiffness is so near zero that a small error could reverse this."]}}, "run_times": {"this_calculation": ["Our DFT code, BLYP relaxation in a fixed cell for the elastic constants, 2 runs (4 atoms, 15×15×15 k-mesh, 3 steps): 12 to 15 s each on 16 vCPUs."]}}